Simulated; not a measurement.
{"formula": "Ba3SrPa2N6", "space_group": "C2/m", "property": "electric field gradients and quadrupole couplings", "method": {"name": "r²SCAN", "program": "dft", "known_error": "In our tests on 74 crystals, 83 quadrupole couplings of various elements lay typically 10% from the measured ones, and within 25% four times in five, though small ones can be far off."}, "notes": ["The gradients are for atoms at rest. Vzz is the tensor's principal value of largest size. A coupling is the size of eQVzz/h, for the isotope's tabulated quadrupole moment Q (Stone, IAEA, INDC(NDS)-0833, 2021). A site's number counts its element's sites in the structure's order.", "Spin–orbit coupling is left out, which can move the gradients at and beside Pa. In our tests it moved some heavy elements' by next to nothing, and Bi's in Bi₂Se₃ by over half.", "The remaining notes are on the crystal's structure and ground state.", "Few compounds of Pa have been made, so a missing competing phase is likelier than usual.", "The ground state's two gaps alone don't show whether spin–orbit coupling has inverted the bands.", "With spin–orbit coupling a gap in r²SCAN is usually too narrow, unless the bands are inverted, so it needn't be nearer the real one than the gap without."], "caution": "Some of these results are doubtful; see the notes after them.", "structure": {"cell": {"a": 16.67, "b": 3.725, "c": 7.631, "beta": 106.03}, "sites": [["Ba", "2a", 0, 0, 0], ["Ba", "4i", 0.3374, 0, 0.6715], ["Sr", "2c", 0, 0, 0.5], ["Pa", "4i", 0.3307, 0, 0.1703], ["N", "4i", 0.1736, 0, 0.6314], ["N", "4i", 0.1874, 0, 0.0506], ["N", "4i", 0.4643, 0, 0.2363]], "relaxed_in": "r²SCAN", "starting_structure": "a calculated one from the Alexandria database"}, "values": {"sites": {"Ba1": {"Vzz_1e21_V_per_m2": 31.5, "asymmetry": 0.83, "isotope": "137Ba", "quadrupole_coupling_size_MHz": 180, "highest_NQR_line_MHz": 99.7}, "Ba2": {"Vzz_1e21_V_per_m2": -16.7, "asymmetry": 0.6, "isotope": "137Ba", "quadrupole_coupling_size_MHz": 95.5, "highest_NQR_line_MHz": 50.5}, "Sr": {"Vzz_1e21_V_per_m2": 10.2, "asymmetry": 0.77, "isotope": "87Sr", "quadrupole_coupling_size_MHz": 75.1, "highest_NQR_line_MHz": 11.9}, "Pa": {"Vzz_1e21_V_per_m2": null}, "N1": {"Vzz_1e21_V_per_m2": 0.51, "asymmetry": 0.85, "Vzz_axis": "at 52° to its shortest bond (to Pa)", "isotope": "14N", "quadrupole_coupling_size_MHz": 0.254, "highest_NQR_line_MHz": 0.245}, "N2": {"Vzz_1e21_V_per_m2": -1.31, "asymmetry": 0.84, "Vzz_axis": "at 15° to its shortest bond (to Pa)", "isotope": "14N", "quadrupole_coupling_size_MHz": 0.647, "highest_NQR_line_MHz": 0.621}, "N3": {"Vzz_1e21_V_per_m2": 1.42, "asymmetry": 0.47, "Vzz_axis": "at 77° to its shortest bond (to Pa)", "isotope": "14N", "quadrupole_coupling_size_MHz": 0.702, "highest_NQR_line_MHz": 0.609}}}, "ground_state": {"method": "r²SCAN", "program": "dft", "energy_above_hull_meV_per_atom": 13, "magnetic_order": "none"}, "notes_on_the_results": {"notes": ["In 10²¹ V/m², Vzz comes out as +42.8 (asymmetry 0.15) at Pa. That isn't given as a value, since the f shell may be partly filled, and this calculation can't be relied on for which of its orbitals are filled.", "By Löwdin's projections, N1's p orbital along the axis of Vzz holds 1.35 electrons, and the two across it 1.37 each on average; N2's p orbital along the axis of Vzz holds 1.36 electrons, and the two across it 1.34 each on average; N3's p orbital along the axis of Vzz holds 1.34 electrons, and the two across it 1.37 each on average. These counts move charge from anions to cations, so they compare only between sites with like neighbours, and to about 0.03 electron. In our tests an imbalance of under 0.2 electron followed the gradient poorly.", "Where the asymmetry is near 1, Vzz's sign and axis say little.", "The remaining notes are on the crystal's structure and ground state.", "In r²SCAN, a gap as narrow as this crystal's is often half the real one, or less."]}, "run_times": {"this_property": ["r²SCAN single point with electric field gradients (12 atoms, 200 k-points): 86 s on 4 vCPUs (Intel Xeon).", "r²SCAN single point (12 atoms, 200 k-points): 67 s on 4 vCPUs (Intel Xeon).", "Together these used 10 vCPU-minutes."]}}